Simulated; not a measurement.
{"formula": "C7H5BrClNO2", "space_group": "P1", "property": "spin–orbit splittings at the band edges", "method": {"name": "r²SCAN with spin–orbit coupling", "program": "dft", "known_error": "In our tests on 11 semiconductors with no atom heavier than tellurium, r²SCAN's split-off energies were typically 5% under the measured ones (in Carrier and Wei, arXiv:cond-mat/0403409), while its gaps are usually too narrow, and its spin splittings have had only one test against measurement (Sakano et al., arXiv:1205.3005)."}, "notes": ["The bands, and so the gap, were made self-consistent with spin–orbit coupling, with no atom moved.", "Coordinates of k are in the reciprocal axes of the conventional cell.", "The remaining notes are on the crystal's structure and ground state.", "In a crystal of molecules, the gap in r²SCAN+rVV10 was typically 35 to 45% narrower than by G₀W₀ in our tests."], "values": {"r²SCAN_gap_without_the_coupling_eV": 3.57, "r²SCAN_gap_with_the_coupling_eV": 3.56, "valence_top_at": "near k = (−0.42, 0.04, 0.28)", "conduction_bottom_at": "zone-boundary point k = (0.5, 0, −0.5)", "valence_spin_splitting_meV": 12, "valence_spin_splitting_coefficient_α_eV_Å": 0.07, "conduction_spin_splitting_meV": 0, "conduction_spin_splitting_coefficient_α_eV_Å": "under 0.05"}, "structure": {"cell": {"a": 3.78, "b": 8.001, "c": 13.94, "alpha": 97.32, "beta": 95.95, "gamma": 99.02}, "sites": [["C", "1a", 0, 0, 0], ["C", "1a", 0.0042, 0.1802, 0.8799], ["C", "1a", 0.092, 0.4577, 0.5247], ["C", "1a", 0.1072, 0.3253, 0.5809], ["C", "1a", 0.2703, 0.6397, 0.5532], ["C", "1a", 0.4049, 0.8788, 0.6752], ["C", "1a", 0.5588, 0.5305, 0.0861], ["C", "1a", 0.6043, 0.6822, 0.1503], ["C", "1a", 0.7296, 0.2468, 0.4013], ["C", "1a", 0.7547, 0.8337, 0.1213], ["C", "1a", 0.7507, 0.1258, 0.4639], ["C", "1a", 0.8045, 0.6719, 0.9693], ["C", "1a", 0.8503, 0.8318, 0.0275], ["C", "1a", 0.9038, 0.4135, 0.4314], ["H", "1a", 0.2975, 0.2012, 0.8867], ["H", "1a", 0.2782, 0.9623, 0.6316], ["H", "1a", 0.3656, 0.9046, 0.7514], ["H", "1a", 0.4383, 0.4088, 0.105], ["H", "1a", 0.6147, -0.0059, 0.444], ["H", "1a", 0.6907, 0.8929, 0.6671], ["H", "1a", 0.7939, 0.954, 0.1695], ["H", "1a", 0.8922, 0.5106, 0.3843], ["H", "1a", 0.8893, 0.1687, 0.8042], ["H", "1a", 0.9165, 0.2844, 0.9245], ["O", "1a", 0.2093, 0.1091, 0.0557], ["O", "1a", 0.2338, 0.7026, 0.6438], ["O", "1a", 0.4232, 0.7209, 0.4971], ["O", "1a", 0.8701, 0.0185, 0.9105], ["N", "1a", 0.6649, 0.5273, 0.9975], ["N", "1a", 0.9437, 0.1661, 0.552], ["Br", "1a", 0.4712, 0.6845, 0.2772], ["Br", "1a", 0.4752, 0.1859, 0.2746], ["Cl", "1a", 0.3681, 0.3631, 0.6937], ["Cl", "1a", 0.9515, 0.6515, 0.8554]], "relaxed_in": "r²SCAN+rVV10", "starting_structure": "a measured one from the Crystallography Open Database"}, "ground_state": {"method": "r²SCAN+rVV10", "program": "dft", "energy_above_hull_meV_per_atom": 318, "magnetic_order": "none"}, "notes_on_the_results": {"notes": ["Without the coupling, neither edge is a threefold level that lies clear of the other bands, so no split-off energy is given.", "Spins at the valence edge: the band's two branches lie 12 meV apart. The edge lies 0.169 Å⁻¹ from the zone-boundary point k = (0.5, 0, −0.5), where time reversal makes them meet, and 4.2 meV higher than the band there. Near that point they part by 2αk, with a linear coefficient α of 0.07 eV Å along [0 2 3] and next to nothing across it. The spins keep mostly to one axis, roughly along [1 0 0]. Their component along it makes up 95% of their squared length, with each direction of k weighted by its splitting squared. Rashba's pattern makes up 36% of the spins' squared length, with the same weights.", "Spins at the conduction edge: the band's two branches lie within 1 meV of each other. Near the zone-boundary point k = (0.5, 0, −0.5) they have no splitting that is linear in k, or one with a coefficient under 0.05 eV Å. The fit gives about 0.006, which is too small to be resolved here.", "The remaining notes are on the crystal's structure and ground state.", "Its volume ends 7% smaller than in the measured structure from which it began. The calculation leaves out thermal and zero-point expansion."]}, "run_times": {"this_property": ["r²SCAN single point, 2 runs (34 atoms): 9 s (24 k-points) and 24 s (108 k-points) on 16 vCPUs (AMD EPYC).", "r²SCAN single point with band energies, 2 runs (34 atoms, 24 k-points): 9 s (bands at 7 k-points) and 16 s (bands at 95 k-points) on 16 vCPUs (AMD EPYC).", "r²SCAN+SOC single point with band energies (34 atoms, 24 k-points, with a search for the band edges over many further k-points): 2.4 min on 16 vCPUs (AMD EPYC).", "Together these used 53 vCPU-minutes."]}}